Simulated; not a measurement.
{"formula": "TlTbTe2", "space_group": "R-3m", "property": "band gap under pressure", "method": {"name": "r²SCAN+rVV10, from cells of slightly less and more volume with the shape and atoms relaxed, at 0 K", "program": "our DFT code", "known_error": "In our tests of r²SCAN on nine mostly stiff crystals without moments, the gap's dE/d ln V was on average 1.0 eV from the measured one and its dE/dP 7 meV per GPa, though a soft crystal's error per GPa can be many times that; none of those tests used our PAW files with 4f in the core."}, "notes": ["With 4f held in the core, the band edges are those of the other electrons, and the real crystal may have a 4f level between them.", "The slopes leave out spin–orbit coupling, which can change them.", "The remaining notes are on the crystal's structure and ground state.", "Tb is calculated as trivalent, with its 4f electrons held in the core, so their moment and levels are left out. Its PAW file is pslibrary's, regenerated with an added f projector that was set by agreement with VASP.", "Without spin–orbit coupling, a narrow gap in r²SCAN+rVV10 of a compound of Sb, Te, Hg or Tl can be too wide as well as too narrow.", "With spin–orbit coupling a gap in r²SCAN+rVV10 is usually too narrow, so it needn't be nearer the real one than the gap without.", "The ground state's values with spin–orbit coupling are our DFT code's without it, plus the changes that VASP finds in r²SCAN, since our DFT code can't add it with our PAW files that hold 4f electrons in the core."], "caution": "The crystal's structure or ground state is in some doubt; see the notes after the results.", "values": {"gap_slope_with_pressure_meV_per_GPa": -153, "gap_slope_with_log_volume_eV": 5.54, "least_direct_gap_slope_with_log_volume_eV": 3.79, "hydrostatic_bulk_modulus_GPa": 36.2}, "structure": {"cell": {"a": 4.416, "c": 24.267}, "sites": [["Tl", "3a", 0, 0, 0], ["Tb", "3b", 0, 0, 0.5], ["Te", "6c", 0, 0, 0.2388]], "relaxed_in": "r²SCAN+rVV10", "starting_structure": "a calculated one from the Materials Project"}, "ground_state": {"method": "r²SCAN+rVV10", "program": "our DFT code", "energy_above_hull_meV_per_atom": 0, "band_gap_eV": 0.72, "band_gap_with_spin_orbit_eV": 0.6, "magnetic_order_without_4f_moments": "none"}, "notes_on_the_results": {"notes": ["With 2% less and more volume (steps of 0.02 in ln V), and the shape and atoms relaxed, the pressure changes by +0.76 and −0.69 GPa, which is a bulk modulus of 36.2 GPa. Each 1% of volume changes a by 0.34% and c by 0.32%.", "The r²SCAN+rVV10 gap changes by −113 meV when squeezed and by +108 meV when stretched, so dE/d ln V is 5.54 eV and dE/dP is −153.1 meV per GPa.", "The least direct gap changes by −78 meV when squeezed and by +73 meV when stretched, so its dE/d ln V is 3.79 eV and its dE/dP is −104.6 meV per GPa.", "The remaining notes are on the crystal's structure and ground state.", "The ground state's band edges weren't searched for again with spin–orbit coupling, so its gap with that may be too wide."]}, "run_times": {"this_property": ["Our DFT code, r²SCAN+rVV10 relaxation in a fixed cell, 5 runs (4 atoms, 338 k-points): from 11 s (1 step) to 28 s (3 steps) on 4 vCPUs (AMD EPYC), summing to 86 s.", "Our DFT code, r²SCAN+rVV10 single point with band energies, 3 runs (4 atoms, 196 k-points, bands at 40 k-points): 9 to 15 s each on 4 vCPUs (AMD EPYC), summing to 34 s.", "Together these used 8.0 vCPU-minutes."]}}